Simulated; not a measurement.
{"material": "monolayer InSe on Ni(111)", "family": "contacts to monolayer semiconductors", "design": {"channel": "InSe", "contact": "Ni", "face": null}, "system": "monolayer InSe on Ni(111)", "channel": "InSe", "contact": "Ni", "contact_structure": "fcc", "contact_face": "(111)", "method": "One unstrained sheet on a slab of the contact, relaxed in r²SCAN+rVV10 by our DFT code, with 0.1 eV of Gaussian smearing, from a structure that the learned potential PET-MAD had chosen and relaxed. The free sheet's HSE06 band edges, with spin–orbit shifts from r²SCAN in VASP, are placed by the electrostatic potential at the sheet's innermost atoms. The values are the cells' weighted mean.", "check_against_measurements": {"summary": "Against published spectra of 18 monolayers on clean conductors (such as those of Bruix et al.), hole barriers were 0.20 eV off (root mean square, and 0.64 at worst), and the change from one channel to another 0.13 eV off, while three monolayer transistors' electron barriers (Xing et al. and Liu et al.) were 0.16 to 0.63 eV under the calculated ones. The change from one contact to another is much less sure: in those spectra it was 0.23 eV off, no better than predicting no change (0.20), and in devices, mostly of thicker flakes that were calculated as one sheet, it was 0.34 eV off against 0.42, a gain that rests on one laboratory's series, with only 5 of 14 large calculated changes measured at half their size or more. One more measured contact gave no result, as its relaxation didn't settle. A later comparison, with one spectrum each of MoSSe, WSSe, PtTe₂, phosphorene, arsenene and PbI₂ (such as that of Sakano et al.), was worse: their hole barriers were 0.38 eV off (0.73 for phosphorene), and a change of channel 0.41 eV, against 0.73 for predicting none. Beyond those, only the dichalcogenides of Mo and W, PtSe₂, InSe and GaSe were compared. The other properties, the metallic compounds and most of the other contacts weren't.", "properties": {"electron barrier": {"bar": "missed, with an error of 0.23 eV in a change of contact in spectra, against 0.20 for predicting no change, though it met the bar in devices and, over all the spectra, for a change of channel", "least_change_taken_as_resolved": "0.45 eV"}, "hole barrier": {"bar": "missed, with an error of 0.23 eV in a change of contact in spectra, against 0.20 for predicting no change, though it met the bar in devices and, over all the spectra, for a change of channel", "least_change_taken_as_resolved": "0.45 eV"}}, "failed": {"a barrier's change between two contacts, against spectra": "an error in a change of 0.23 eV, against a bar of 0.40 and 0.20 for predicting no change, though it beat that against devices"}}, "limits": "This is an ideal, clean and static contact to an undoped sheet, unlike a metal that is evaporated straight onto one. The free sheet's edges are moved rigidly, which leaves out the contact's screening of the gap and the mixing of their states. Barriers read from transistors can be far lower. Only pure Fe, Co and Ni have spin, and no charge density wave is looked for. The sheet can shift one thin slab's work function by up to about 0.3 eV.", "caution": "Some of these results are doubtful; see the notes after them.", "definitions": "The electron barrier is the sheet's conduction edge less the Fermi level, and the hole barrier the Fermi level less its valence edge. The spacing is between the two facing planes of atoms. The work of separation parts the two without letting either relax.", "free_sheet": {"structure": "GaSe type", "lattice_A": [4.007, 4.007], "ionisation_energy_eV": 6.473, "electron_affinity_eV": 4.061}, "values": {"electron_barrier_eV": 0.385, "hole_barrier_eV": 2.027, "work_function_of_slab_underside_eV": 5.036, "vacuum_level_change_on_adding_sheet_eV": -0.512, "rigid_work_of_separation_J_per_m2": 1.035, "spacing_between_outer_planes_A": 2.226}, "cells": [{"contact_thickness": "5 planes", "contact_strains": [-0.0076, -0.0076], "area_A2": 97.34, "weight": 0.5, "values": {"electron_barrier_eV": 0.369, "hole_barrier_eV": 2.043, "work_function_of_slab_underside_eV": 5.029, "vacuum_level_change_on_adding_sheet_eV": -0.519, "rigid_work_of_separation_J_per_m2": 1.021, "spacing_between_outer_planes_A": 2.226}, "largest_force_eV_per_A": 0.022, "structure_from_learned_potential": {"cell_A": [[-2.004, 10.411, 0.0], [-8.014, -6.941, 0.0], [0.0, 0.0, 29.64]], "symbols": ["In", "In", "Se", "Se", "In", "In", "Se", "Se", "In", "In", "Se", "Se", "In", "In", "Se", "Se", "In", "In", "Se", "Se", "In", "In", "Se", "Se", "In", "In", "Se", "Se", "Ni", "Ni", "Ni", "Ni", "Ni", "Ni", "Ni", "Ni", "Ni", "Ni", "Ni", "Ni", "Ni", "Ni", "Ni", "Ni", "Ni", "Ni", "Ni", "Ni", "Ni", "Ni", "Ni", "Ni", "Ni", "Ni", "Ni", "Ni", "Ni", "Ni", "Ni", "Ni", "Ni", "Ni", "Ni", "Ni", "Ni", "Ni", "Ni", "Ni", "Ni", "Ni", "Ni", "Ni", "Ni", "Ni", "Ni", "Ni", "Ni", "Ni", "Ni", "Ni", "Ni", "Ni", "Ni", "Ni", "Ni", "Ni", "Ni", "Ni", "Ni", "Ni", "Ni", "Ni", "Ni", "Ni", "Ni", "Ni", "Ni", "Ni", "Ni", "Ni", "Ni", "Ni", "Ni", "Ni", "Ni", "Ni", "Ni", "Ni", "Ni", "Ni", "Ni", "Ni", "Ni", "Ni", "Ni", "Ni", "Ni", "Ni", "Ni", "Ni", "Ni", "Ni", "Ni"], "positions_A": [[-13.102, -2.356, 21.36], [-13.118, -2.477, 18.551], [-13.097, -0.043, 22.635], [-13.092, -0.139, 17.22], [-15.103, 1.117, 21.344], [-15.089, 1.105, 18.51], [-15.1, 3.421, 22.64], [-15.087, 3.358, 16.967], [-11.088, 1.109, 21.355], [-11.126, 1.118, 18.543], [-11.077, 3.435, 22.597], [-11.158, 3.356, 17.032], [-13.104, 4.567, 21.334], [-13.142, 4.5, 18.502], [-13.101, 6.883, 22.626], [-13.059, 6.854, 17.221], [-7.072, 1.109, 21.333], [-7.031, 1.008, 18.501], [-7.108, 3.425, 22.602], [-7.008, 3.298, 17.032], [-9.088, 4.579, 21.247], [-9.065, 4.517, 18.373], [-9.086, 6.868, 22.6], [-9.059, 6.912, 17.035], [-11.095, 8.039, 21.35], [-11.018, 8.001, 18.539], [-11.084, 10.356, 22.62], [-11.12, 10.333, 17.211], [-7.493, -4.574, 14.986], [-5.164, -3.837, 14.956], [-6.974, -2.196, 14.992], [-8.755, -0.546, 15.001], [-4.634, -1.464, 14.977], [-6.439, 0.18, 14.979], [-8.228, 1.825, 14.956], [-2.309, -0.74, 14.99], [-4.112, 0.921, 14.979], [-5.902, 2.572, 14.99], [-7.703, 4.211, 14.984], [0.011, -0.002, 14.984], [-1.792, 1.647, 14.957], [-3.582, 3.29, 15.002], [-5.374, 4.942, 14.949], [-1.274, 4.017, 14.949], [-3.058, 5.662, 14.938], [-4.851, 7.303, 15.002], [-2.523, 8.028, 14.951], [-0.422, 1.339, 12.981], [-6.116, -4.871, 12.981], [-7.909, -3.227, 12.981], [-1.687, 5.358, 12.981], [-5.589, -2.496, 12.981], [-7.382, -0.852, 12.981], [-9.174, 0.792, 12.981], [-3.269, -1.766, 12.981], [-5.062, -0.122, 12.981], [-6.854, 1.522, 12.981], [-8.647, 3.166, 12.981], [-2.953, 9.376, 12.981], [-2.742, 0.609, 12.981], [-4.534, 2.253, 12.981], [-6.327, 3.896, 12.981], [-2.214, 2.983, 12.981], [-4.007, 4.627, 12.981], [-5.8, 6.271, 12.981], [-3.48, 7.001, 12.981], [-1.371, 0.304, 10.977], [-7.065, -5.906, 10.977], [-0.844, 2.679, 10.977], [-2.636, 4.323, 10.977], [-6.538, -3.531, 10.977], [-8.331, -1.887, 10.977], [-2.109, 6.697, 10.977], [-4.218, -2.801, 10.977], [-6.011, -1.157, 10.977], [-7.803, 0.487, 10.977], [-9.596, 2.131, 10.977], [-3.902, 8.341, 10.977], [-3.691, -0.426, 10.977], [-5.483, 1.218, 10.977], [-7.276, 2.862, 10.977], [-3.164, 1.948, 10.977], [-4.956, 3.592, 10.977], [-6.749, 5.236, 10.977], [-4.429, 5.966, 10.977], [-2.32, -0.731, 8.981], [0.0, 0.0, 8.981], [-1.793, 1.644, 8.981], [-3.585, 3.288, 8.981], [-7.487, -4.566, 8.981], [-1.265, 4.018, 8.981], [-3.058, 5.662, 8.981], [-5.167, -3.836, 8.981], [-6.96, -2.192, 8.981], [-8.752, -0.548, 8.981], [-2.531, 8.036, 8.981], [-4.851, 7.306, 8.981], [-4.64, -1.461, 8.981], [-6.432, 0.183, 8.981], [-8.225, 1.826, 8.981], [-4.113, 0.913, 8.981], [-5.905, 2.557, 8.981], [-7.698, 4.201, 8.981], [-5.378, 4.931, 8.981], [-3.269, -1.766, 7.0], [-2.953, 9.376, 7.0], [-2.742, 0.609, 7.0], [-4.534, 2.253, 7.0], [-0.422, 1.339, 7.0], [-2.214, 2.983, 7.0], [-4.007, 4.627, 7.0], [-6.116, -4.871, 7.0], [-7.909, -3.227, 7.0], [-1.687, 5.358, 7.0], [-3.48, 7.001, 7.0], [-5.8, 6.271, 7.0], [-5.589, -2.496, 7.0], [-7.382, -0.852, 7.0], [-9.174, 0.792, 7.0], [-5.062, -0.122, 7.0], [-6.854, 1.522, 7.0], [-8.647, 3.166, 7.0], [-6.327, 3.896, 7.0]]}, "structure_after_dft": {"cell_A": [[-2.004, 10.411, 0.0], [-8.014, -6.941, 0.0], [0.0, 0.0, 29.64]], "symbols": ["In", "In", "Se", "Se", "In", "In", "Se", "Se", "In", "In", "Se", "Se", "In", "In", "Se", "Se", "In", "In", "Se", "Se", "In", "In", "Se", "Se", "In", "In", "Se", "Se", "Ni", "Ni", "Ni", "Ni", "Ni", "Ni", "Ni", "Ni", "Ni", "Ni", "Ni", "Ni", "Ni", "Ni", "Ni", "Ni", "Ni", "Ni", "Ni", "Ni", "Ni", "Ni", "Ni", "Ni", "Ni", "Ni", "Ni", "Ni", "Ni", "Ni", "Ni", "Ni", "Ni", "Ni", "Ni", "Ni", "Ni", "Ni", "Ni", "Ni", "Ni", "Ni", "Ni", "Ni", "Ni", "Ni", "Ni", "Ni", "Ni", "Ni", "Ni", "Ni", "Ni", "Ni", "Ni", "Ni", "Ni", "Ni", "Ni", "Ni", "Ni", "Ni", "Ni", "Ni", "Ni", "Ni", "Ni", "Ni", "Ni", "Ni", "Ni", "Ni", "Ni", "Ni", "Ni", "Ni", "Ni", "Ni", "Ni", "Ni", "Ni", "Ni", "Ni", "Ni", "Ni", "Ni", "Ni", "Ni", "Ni", "Ni", "Ni", "Ni", "Ni", "Ni", "Ni"], "positions_A": [[-13.103, -2.383, 21.441], [-13.13, -2.417, 18.643], [-13.091, -0.067, 22.698], [-13.086, -0.071, 17.33], [-15.103, 1.081, 21.416], [-15.131, 1.14, 18.595], [-15.099, 3.396, 22.686], [-15.093, 3.371, 17.01], [-11.078, 1.086, 21.439], [-11.076, 1.123, 18.639], [-11.086, 3.398, 22.695], [-11.13, 3.355, 17.119], [-13.09, 4.55, 21.416], [-13.143, 4.464, 18.596], [-13.102, 6.865, 22.703], [-13.106, 6.84, 17.327], [-7.083, 1.088, 21.412], [-6.993, 1.05, 18.592], [-7.091, 3.397, 22.694], [-7.02, 3.352, 17.13], [-9.088, 4.555, 21.382], [-9.078, 4.527, 18.533], [-9.085, 6.861, 22.697], [-9.089, 6.897, 17.127], [-11.092, 8.009, 21.438], [-11.049, 7.98, 18.637], [-11.083, 10.328, 22.698], [-11.073, 10.314, 17.317], [-7.489, -4.563, 14.982], [-5.165, -3.838, 14.936], [-6.968, -2.198, 14.989], [-8.764, -0.536, 15.018], [-4.631, -1.461, 14.958], [-6.439, 0.177, 14.96], [-8.23, 1.827, 14.936], [-2.309, -0.733, 14.988], [-4.116, 0.924, 14.96], [-5.908, 2.57, 14.99], [-7.696, 4.204, 14.981], [0.001, -0.002, 14.981], [-1.791, 1.648, 14.938], [-3.57, 3.294, 15.021], [-5.375, 4.936, 14.933], [-1.27, 4.021, 14.935], [-3.059, 5.663, 14.935], [-4.855, 7.292, 15.022], [-2.53, 8.032, 14.936], [-0.422, 1.339, 12.97], [-6.116, -4.871, 12.97], [-7.909, -3.227, 12.97], [-1.687, 5.358, 12.97], [-5.589, -2.496, 12.97], [-7.382, -0.852, 12.97], [-9.174, 0.792, 12.97], [-3.269, -1.766, 12.97], [-5.062, -0.122, 12.97], [-6.854, 1.522, 12.97], [-8.647, 3.166, 12.97], [-2.953, 9.376, 12.97], [-2.742, 0.609, 12.97], [-4.534, 2.253, 12.97], [-6.327, 3.896, 12.97], [-2.214, 2.983, 12.97], [-4.007, 4.627, 12.97], [-5.8, 6.271, 12.97], [-3.48, 7.001, 12.97], [-1.371, 0.304, 10.958], [-7.065, -5.906, 10.958], [-0.844, 2.679, 10.958], [-2.636, 4.323, 10.958], [-6.538, -3.531, 10.958], [-8.331, -1.887, 10.958], [-2.109, 6.697, 10.958], [-4.218, -2.801, 10.958], [-6.011, -1.157, 10.958], [-7.803, 0.487, 10.958], [-9.596, 2.131, 10.958], [-3.902, 8.341, 10.958], [-3.691, -0.426, 10.958], [-5.483, 1.218, 10.958], [-7.276, 2.862, 10.958], [-3.164, 1.948, 10.958], [-4.956, 3.592, 10.958], [-6.749, 5.236, 10.958], [-4.429, 5.966, 10.958], [-2.32, -0.731, 8.948], [0.0, 0.0, 8.948], [-1.793, 1.644, 8.948], [-3.585, 3.288, 8.948], [-7.487, -4.566, 8.948], [-1.265, 4.018, 8.948], [-3.058, 5.662, 8.948], [-5.167, -3.836, 8.948], [-6.96, -2.192, 8.948], [-8.752, -0.548, 8.948], [-2.531, 8.036, 8.948], [-4.851, 7.306, 8.948], [-4.64, -1.461, 8.948], [-6.432, 0.183, 8.948], [-8.225, 1.826, 8.948], [-4.113, 0.913, 8.948], [-5.905, 2.557, 8.948], [-7.698, 4.201, 8.948], [-5.378, 4.931, 8.948], [-3.269, -1.766, 6.956], [-2.953, 9.376, 6.956], [-2.742, 0.609, 6.956], [-4.534, 2.253, 6.956], [-0.422, 1.339, 6.956], [-2.214, 2.983, 6.956], [-4.007, 4.627, 6.956], [-6.116, -4.871, 6.956], [-7.909, -3.227, 6.956], [-1.687, 5.358, 6.956], [-3.48, 7.001, 6.956], [-5.8, 6.271, 6.956], [-5.589, -2.496, 6.956], [-7.382, -0.852, 6.956], [-9.174, 0.792, 6.956], [-5.062, -0.122, 6.956], [-6.854, 1.522, 6.956], [-8.647, 3.166, 6.956], [-6.327, 3.896, 6.956]]}}, {"contact_thickness": "6 planes", "contact_strains": [-0.0076, -0.0076], "area_A2": 97.34, "weight": 0.5, "values": {"electron_barrier_eV": 0.401, "hole_barrier_eV": 2.011, "work_function_of_slab_underside_eV": 5.042, "vacuum_level_change_on_adding_sheet_eV": -0.504, "rigid_work_of_separation_J_per_m2": 1.049, "spacing_between_outer_planes_A": 2.227}, "largest_force_eV_per_A": 0.023, "structure_from_learned_potential": {"cell_A": [[-2.004, 10.411, 0.0], [-8.014, -6.941, 0.0], [0.0, 0.0, 31.647]], "symbols": ["In", "In", "Se", "Se", "In", "In", "Se", "Se", "In", "In", "Se", "Se", "In", "In", "Se", "Se", "In", "In", "Se", "Se", "In", "In", "Se", "Se", "In", "In", "Se", "Se", "Ni", "Ni", "Ni", "Ni", "Ni", "Ni", "Ni", "Ni", "Ni", "Ni", "Ni", "Ni", "Ni", "Ni", "Ni", "Ni", "Ni", "Ni", "Ni", "Ni", "Ni", "Ni", "Ni", "Ni", "Ni", "Ni", "Ni", "Ni", "Ni", "Ni", "Ni", "Ni", "Ni", "Ni", "Ni", "Ni", "Ni", "Ni", "Ni", "Ni", "Ni", "Ni", "Ni", "Ni", "Ni", "Ni", "Ni", "Ni", "Ni", "Ni", "Ni", "Ni", "Ni", "Ni", "Ni", "Ni", "Ni", "Ni", "Ni", "Ni", "Ni", "Ni", "Ni", "Ni", "Ni", "Ni", "Ni", "Ni", "Ni", "Ni", "Ni", "Ni", "Ni", "Ni", "Ni", "Ni", "Ni", "Ni", "Ni", "Ni", "Ni", "Ni", "Ni", "Ni", "Ni", "Ni", "Ni", "Ni", "Ni", "Ni", "Ni", "Ni", "Ni", "Ni", "Ni", "Ni", "Ni", "Ni", "Ni", "Ni", "Ni", "Ni", "Ni", "Ni", "Ni", "Ni", "Ni", "Ni", "Ni", "Ni", "Ni", "Ni", "Ni", "Ni"], "positions_A": [[-8.874, 2.757, 23.336], [-8.829, 2.647, 20.504], [-8.912, 5.074, 24.605], [-8.808, 4.939, 19.037], [-10.891, 6.228, 23.248], [-10.863, 6.166, 20.373], [-10.889, 8.516, 24.603], [-10.862, 8.562, 19.039], [-6.889, 6.234, 23.369], [-6.905, 6.106, 20.558], [-6.886, 8.548, 24.643], [-6.882, 8.445, 19.228], [-8.891, 9.708, 23.35], [-8.878, 9.694, 20.516], [-8.89, 12.011, 24.647], [-8.868, 11.944, 18.97], [-2.88, 6.218, 23.356], [-2.804, 6.178, 20.544], [-2.869, 8.536, 24.624], [-2.904, 8.508, 19.215], [-4.878, 9.699, 23.361], [-4.915, 9.703, 20.548], [-4.864, 12.025, 24.601], [-4.942, 11.942, 19.037], [-6.894, 13.159, 23.342], [-6.924, 13.082, 20.511], [-6.888, 15.473, 24.636], [-6.847, 15.437, 19.23], [-7.492, -4.555, 16.989], [-5.163, -3.825, 16.955], [-6.956, -2.192, 16.961], [-8.766, -0.551, 16.996], [-4.641, -1.464, 17.01], [-6.427, 0.18, 16.982], [-8.232, 1.825, 16.984], [-2.313, -0.738, 16.957], [-4.102, 0.904, 16.996], [-5.904, 2.566, 16.983], [-7.694, 4.217, 16.996], [-0.003, 0.0, 16.962], [-1.782, 1.643, 16.99], [-3.585, 3.292, 16.963], [-5.374, 4.935, 17.009], [-1.271, 4.011, 16.992], [-3.066, 5.662, 16.954], [-4.851, 7.306, 16.943], [-2.534, 8.04, 17.006], [-0.422, 1.339, 14.987], [-6.116, -4.871, 14.987], [-7.909, -3.227, 14.987], [-1.687, 5.358, 14.987], [-5.589, -2.496, 14.987], [-7.382, -0.852, 14.987], [-9.174, 0.792, 14.987], [-3.269, -1.766, 14.987], [-5.062, -0.122, 14.987], [-6.854, 1.522, 14.987], [-8.647, 3.166, 14.987], [-2.953, 9.376, 14.987], [-2.742, 0.609, 14.987], [-4.534, 2.253, 14.987], [-6.327, 3.896, 14.987], [-2.214, 2.983, 14.987], [-4.007, 4.627, 14.987], [-5.8, 6.271, 14.987], [-3.48, 7.001, 14.987], [-1.371, 0.304, 12.984], [-7.065, -5.906, 12.984], [-0.844, 2.679, 12.984], [-2.636, 4.323, 12.984], [-6.538, -3.531, 12.984], [-8.331, -1.887, 12.984], [-2.109, 6.697, 12.984], [-4.218, -2.801, 12.984], [-6.011, -1.157, 12.984], [-7.803, 0.487, 12.984], [-9.596, 2.131, 12.984], [-3.902, 8.341, 12.984], [-3.691, -0.426, 12.984], [-5.483, 1.218, 12.984], [-7.276, 2.862, 12.984], [-3.164, 1.948, 12.984], [-4.956, 3.592, 12.984], [-6.749, 5.236, 12.984], [-4.429, 5.966, 12.984], [-2.32, -0.731, 10.977], [0.0, 0.0, 10.977], [-1.793, 1.644, 10.977], [-3.585, 3.288, 10.977], [-7.487, -4.566, 10.977], [-1.265, 4.018, 10.977], [-3.058, 5.662, 10.977], [-5.167, -3.836, 10.977], [-6.96, -2.192, 10.977], [-8.752, -0.548, 10.977], [-2.531, 8.036, 10.977], [-4.851, 7.306, 10.977], [-4.64, -1.461, 10.977], [-6.432, 0.183, 10.977], [-8.225, 1.826, 10.977], [-4.113, 0.913, 10.977], [-5.905, 2.557, 10.977], [-7.698, 4.201, 10.977], [-5.378, 4.931, 10.977], [-3.269, -1.766, 8.982], [-2.953, 9.376, 8.982], [-2.742, 0.609, 8.982], [-4.534, 2.253, 8.982], [-0.422, 1.339, 8.982], [-2.214, 2.983, 8.982], [-4.007, 4.627, 8.982], [-6.116, -4.871, 8.982], [-7.909, -3.227, 8.982], [-1.687, 5.358, 8.982], [-3.48, 7.001, 8.982], [-5.8, 6.271, 8.982], [-5.589, -2.496, 8.982], [-7.382, -0.852, 8.982], [-9.174, 0.792, 8.982], [-5.062, -0.122, 8.982], [-6.854, 1.522, 8.982], [-8.647, 3.166, 8.982], [-6.327, 3.896, 8.982], [-4.218, -2.801, 7.0], [-3.902, 8.341, 7.0], [-3.691, -0.426, 7.0], [-5.483, 1.218, 7.0], [-1.371, 0.304, 7.0], [-3.164, 1.948, 7.0], [-4.956, 3.592, 7.0], [-7.065, -5.906, 7.0], [-0.844, 2.679, 7.0], [-2.636, 4.323, 7.0], [-4.429, 5.966, 7.0], [-6.749, 5.236, 7.0], [-6.538, -3.531, 7.0], [-8.331, -1.887, 7.0], [-2.109, 6.697, 7.0], [-6.011, -1.157, 7.0], [-7.803, 0.487, 7.0], [-9.596, 2.131, 7.0], [-7.276, 2.862, 7.0]]}, "structure_after_dft": {"cell_A": [[-2.004, 10.411, 0.0], [-8.014, -6.941, 0.0], [0.0, 0.0, 31.647]], "symbols": ["In", "In", "Se", "Se", "In", "In", "Se", "Se", "In", "In", "Se", "Se", "In", "In", "Se", "Se", "In", "In", "Se", "Se", "In", "In", "Se", "Se", "In", "In", "Se", "Se", "Ni", "Ni", "Ni", "Ni", "Ni", "Ni", "Ni", "Ni", "Ni", "Ni", "Ni", "Ni", "Ni", "Ni", "Ni", "Ni", "Ni", "Ni", "Ni", "Ni", "Ni", "Ni", "Ni", "Ni", "Ni", "Ni", "Ni", "Ni", "Ni", "Ni", "Ni", "Ni", "Ni", "Ni", "Ni", "Ni", "Ni", "Ni", "Ni", "Ni", "Ni", "Ni", "Ni", "Ni", "Ni", "Ni", "Ni", "Ni", "Ni", "Ni", "Ni", "Ni", "Ni", "Ni", "Ni", "Ni", "Ni", "Ni", "Ni", "Ni", "Ni", "Ni", "Ni", "Ni", "Ni", "Ni", "Ni", "Ni", "Ni", "Ni", "Ni", "Ni", "Ni", "Ni", "Ni", "Ni", "Ni", "Ni", "Ni", "Ni", "Ni", "Ni", "Ni", "Ni", "Ni", "Ni", "Ni", "Ni", "Ni", "Ni", "Ni", "Ni", "Ni", "Ni", "Ni", "Ni", "Ni", "Ni", "Ni", "Ni", "Ni", "Ni", "Ni", "Ni", "Ni", "Ni", "Ni", "Ni", "Ni", "Ni", "Ni", "Ni", "Ni", "Ni"], "positions_A": [[-8.885, 2.739, 23.424], [-8.791, 2.696, 20.603], [-8.89, 5.047, 24.708], [-8.825, 4.997, 19.137], [-10.89, 6.205, 23.401], [-10.877, 6.172, 20.553], [-10.888, 8.513, 24.711], [-10.886, 8.537, 19.134], [-6.891, 6.207, 23.449], [-6.921, 6.169, 20.649], [-6.878, 8.523, 24.705], [-6.871, 8.518, 19.341], [-8.891, 9.672, 23.427], [-8.919, 9.726, 20.606], [-8.887, 11.986, 24.698], [-8.876, 11.957, 19.018], [-2.876, 6.188, 23.445], [-2.829, 6.152, 20.643], [-2.868, 8.506, 24.706], [-2.853, 8.489, 19.326], [-4.865, 9.677, 23.446], [-4.859, 9.718, 20.644], [-4.874, 11.986, 24.71], [-4.911, 11.949, 19.122], [-6.876, 13.14, 23.43], [-6.925, 13.047, 20.609], [-6.889, 15.457, 24.712], [-6.894, 15.424, 19.34], [-7.486, -4.562, 16.988], [-5.163, -3.831, 16.941], [-6.958, -2.194, 16.945], [-8.762, -0.553, 16.993], [-4.645, -1.476, 17.03], [-6.424, 0.182, 16.968], [-8.232, 1.822, 16.97], [-2.32, -0.737, 16.944], [-4.102, 0.91, 16.99], [-5.908, 2.568, 16.969], [-7.7, 4.214, 16.993], [-0.004, 0.002, 16.945], [-1.791, 1.642, 16.987], [-3.583, 3.291, 16.947], [-5.363, 4.938, 17.03], [-1.268, 4.021, 16.988], [-3.064, 5.665, 16.942], [-4.852, 7.306, 16.942], [-2.543, 8.048, 17.026], [-0.422, 1.339, 14.978], [-6.116, -4.871, 14.978], [-7.909, -3.227, 14.978], [-1.687, 5.358, 14.978], [-5.589, -2.496, 14.978], [-7.382, -0.852, 14.978], [-9.174, 0.792, 14.978], [-3.269, -1.766, 14.978], [-5.062, -0.122, 14.978], [-6.854, 1.522, 14.978], [-8.647, 3.166, 14.978], [-2.953, 9.376, 14.978], [-2.742, 0.609, 14.978], [-4.534, 2.253, 14.978], [-6.327, 3.896, 14.978], [-2.214, 2.983, 14.978], [-4.007, 4.627, 14.978], [-5.8, 6.271, 14.978], [-3.48, 7.001, 14.978], [-1.371, 0.304, 12.97], [-7.065, -5.906, 12.97], [-0.844, 2.679, 12.97], [-2.636, 4.323, 12.97], [-6.538, -3.531, 12.97], [-8.331, -1.887, 12.97], [-2.109, 6.697, 12.97], [-4.218, -2.801, 12.97], [-6.011, -1.157, 12.97], [-7.803, 0.487, 12.97], [-9.596, 2.131, 12.97], [-3.902, 8.341, 12.97], [-3.691, -0.426, 12.97], [-5.483, 1.218, 12.97], [-7.276, 2.862, 12.97], [-3.164, 1.948, 12.97], [-4.956, 3.592, 12.97], [-6.749, 5.236, 12.97], [-4.429, 5.966, 12.97], [-2.32, -0.731, 10.956], [0.0, 0.0, 10.956], [-1.793, 1.644, 10.956], [-3.585, 3.288, 10.956], [-7.487, -4.566, 10.956], [-1.265, 4.018, 10.956], [-3.058, 5.662, 10.956], [-5.167, -3.836, 10.956], [-6.96, -2.192, 10.956], [-8.752, -0.548, 10.956], [-2.531, 8.036, 10.956], [-4.851, 7.306, 10.956], [-4.64, -1.461, 10.956], [-6.432, 0.183, 10.956], [-8.225, 1.826, 10.956], [-4.113, 0.913, 10.956], [-5.905, 2.557, 10.956], [-7.698, 4.201, 10.956], [-5.378, 4.931, 10.956], [-3.269, -1.766, 8.948], [-2.953, 9.376, 8.948], [-2.742, 0.609, 8.948], [-4.534, 2.253, 8.948], [-0.422, 1.339, 8.948], [-2.214, 2.983, 8.948], [-4.007, 4.627, 8.948], [-6.116, -4.871, 8.948], [-7.909, -3.227, 8.948], [-1.687, 5.358, 8.948], [-3.48, 7.001, 8.948], [-5.8, 6.271, 8.948], [-5.589, -2.496, 8.948], [-7.382, -0.852, 8.948], [-9.174, 0.792, 8.948], [-5.062, -0.122, 8.948], [-6.854, 1.522, 8.948], [-8.647, 3.166, 8.948], [-6.327, 3.896, 8.948], [-4.218, -2.801, 6.958], [-3.902, 8.341, 6.958], [-3.691, -0.426, 6.958], [-5.483, 1.218, 6.958], [-1.371, 0.304, 6.958], [-3.164, 1.948, 6.958], [-4.956, 3.592, 6.958], [-7.065, -5.906, 6.958], [-0.844, 2.679, 6.958], [-2.636, 4.323, 6.958], [-4.429, 5.966, 6.958], [-6.749, 5.236, 6.958], [-6.538, -3.531, 6.958], [-8.331, -1.887, 6.958], [-2.109, 6.697, 6.958], [-6.011, -1.157, 6.958], [-7.803, 0.487, 6.958], [-9.596, 2.131, 6.958], [-7.276, 2.862, 6.958]]}}], "notes_on_the_results": {"notes": ["the sheet is chemically bound, by over 1 J/m², so mixed states may lie in its gap, and the barriers only say where the free sheet's edges would lie"]}, "run_times": ["starting structure from the learned potential PET-MAD, 2 runs (123 to 142 atoms): 88 to 94 s each on 16 vCPUs (AMD EPYC).", "r²SCAN+rVV10 relaxation in our DFT code, 2 runs (123 to 142 atoms): 2,496 to 2,996 s each on 60 vCPUs (AMD EPYC).", "r²SCAN+rVV10 single point in our DFT code, 2 runs (123 to 142 atoms): 2,163 to 3,516 s each on 60 vCPUs (AMD EPYC).", "r²SCAN+rVV10 single points on the whole and its two parts in our DFT code, 2 runs (123 to 142 atoms): 2,665 to 3,553 s each on 60 vCPUs (AMD EPYC)."]}